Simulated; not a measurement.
{"property": "local vibrational modes of a defect", "host": "bulk 2H-MoS₂", "formula": "MoS2", "defect": "Re on a site of Mo paired with an interstitial H", "symbol": "Re_Mo–H_i", "charge": "0", "space_group_of_the_host": "P6_3/mmc", "series": ["Local modes of an interstitial H paired with another defect, in bulk 2H-MoS₂", "Local modes of Re_Mo–H_i in bulk 2H-MoS₂, by charge", "Local modes of Re_Mo–H_i(0) across hosts"], "method": "Every value is calculated by DFT, and not measured, in the plane-wave PAW program VASP 6.6.1, and is in the meta-GGA r²SCAN unless it's under another method's name. The cell has 72 sites, on the measured lattice (Physical Review B 65, 0921051, 2002), with one mean-value k-point, a cutoff of 500 eV and the PAW files H_GW, Mo_sv_GW, Re_pv and S_GW. Each run began with a rough one in PBEsol. The form and spin that it starts from were the lowest at this charge in HSE06, in a search of many sites, shapes and spins in our DFT code, on an earlier build, in which this charge is stable for some Fermi levels. That leaves out states whose carrier spreads into the host's bands. Such a search misses a lower form in about 4% of cases. r²SCAN relaxed that start, and moved the light atom (H#1) by ±0.02 Å along three axes. The other force constants began as the perfect supercell's in r²SCAN, with guessed springs for new bonds. Those that a local mode needs were then calculated, by further moves along it, until at least 95% of it lay along calculated moves. That analysis is by our own code. To compare methods, the screened hybrid HSE06 and the GGAs PBEsol and RPBE were each set to relax the defect in that cell, and to move it there along the highest of those modes, up to three (only the highest of a degenerate set), allowing for a small change in their shape. All keep that one lattice. Each method's own would change its values. A stretch's anharmonic levels solve Schrödinger's equation on r²SCAN's curve along that mode alone. That leaves out its coupling to bends, rotation and the neighbours' own motion, which matters most for H between two atoms or in a strong hydrogen bond. There is no dispersion term, spin–orbit coupling, temperature or zero-point expansion of the lattice.", "lab_check": "For modes of H, r²SCAN passed a check against 43 measured lines, mostly stretches, in Si, Ge, III–V and II–VI compounds and oxides. Taking the anharmonic fundamental where one is given, it was 3.3% off on average and 12% at worst, and its changes between defects in one host were 15% off, with the right sign in all 61 that were over 3%. Ten of those stretches have only a harmonic value, which was 5% too high on average. With the same anharmonic shifts, HSE06 was about 4% off (mostly too high), PBEsol 6% (mostly too low) and RPBE 3%. Over both H and heavier atoms, 45 isotope shifts were 4.6% off. Most of the measured lines were read in abstracts, reviews and tables, and no mode in a gap of the host's bands was among them.", "known_error": "In 95 defects in oxides, nitrides and other crystals with wide gaps, a cell of about twice this size changed local modes by 0.5% on average and 2.6% at most, but for one that relaxed otherwise. A 2×2×2 k-mesh changed those of about 120 defects by 0.2% on average and 3% at most. Harder PAW files at 950 eV changed 115 defects' modes by 0.5% on average and 7% at most. Moving every atom changed three defects' by at most 0.2%. A mode near a band's edge can count as local in one cell and not in another, and one can be missed if it's weakly localised, above all in a gap, or if it lies mostly on a displaced neighbour. Under 1,000 cm⁻¹ HSE06's values, which come from its forces, are now and then rough. ", "definitions": "A local mode here lies outside the perfect crystal's phonon bands (over 1% above their top, or in a gap and 2.5% clear of them), and has at least 30% of its kinetic energy on the light atoms and their neighbours. The defect's other atoms may have modes of their own, which are given apart, and only where they were calculated and lie over 2% above the bands. The point group is that of the atoms within about 3 Å of the defect, to 0.05 Å. Modes that it makes degenerate are given as one, at their mean, since the cell's shape and its k-points can split them, and can lower the point group too. Wavenumbers are harmonic unless they're called anharmonic, and are for each element's commonest isotope. Whether a mode shows in infrared absorption or Raman scattering isn't calculated. A light atom's force constants and own wavenumbers are with every other atom held, along its three principal axes, and aren't lines of a spectrum. Its quartiles are those of the wavenumbers among which its kinetic energy along that axis is shared once all atoms move. Inside the host's bands these are rough, since they rest mostly on the perfect crystal's force constants, and are no sharp lines. A small v is a vacancy.", "structure_in_r²SCAN": {"shape": "One Re lies on a 6-fold site of Mo, with 6 S at 2.33 to 2.86 Å. One H lies between the sites, with 1 S at 1.39 Å. Those two atoms are 4.25 Å apart.", "point_group": "Cs", "atoms_Å": {"H#1": "0.000 0.000 0.000", "S#2": "0.981 0.555 -0.818", "Re#3": "2.795 1.597 -2.774"}, "largest_force_left_eV/Å": 0.005}, "electrons_in_r²SCAN": {"net_spin_μB": 0, "least_gap_within_one_spin_at_the_k_point_eV": 1.07, "energies_of_other_net_spins_above_it_unrelaxed_eV": {"2 μB": 0.93}}, "top_of_the_host's_phonon_bands_in_r²SCAN": "476 cm⁻¹, from the force constants of a perfect cell of 120 sites. Those lack the long-range field of the longest longitudinal optical waves, which may lie higher, or in a gap. Without that field a gap among the optical bands can also close, and a mode in it then isn't listed.", "local_modes": [{"r²SCAN_wavenumber_cm⁻¹": 2179, "degeneracy": 1, "lies": "358% above the host's phonon bands", "motion": "It mainly stretches S#2–H#1.", "shares_of_its_kinetic_energy": {"H#1": 0.97, "S#2": 0.03}, "moves_for_a_longest_of_1": {"H#1": "-0.71 -0.40 0.58"}, "changes_of_bonds_with_those_moves": {"H#1–S#2": 1.03}, "direction_of_H#1's_move": "54° from the c axis", "isotopes_in_r²SCAN": [{"change": "D in place of H at H#1", "wavenumber_cm⁻¹": 1561, "shift_cm⁻¹": -618.0, "ratio_of_H's_to_D's": 1.396}, {"change": "³⁴S in place of ³²S at S#2", "wavenumber_cm⁻¹": 2177, "shift_cm⁻¹": -1.6}], "anharmonic_in_r²SCAN": {"fundamental_cm⁻¹": 2008, "change_from_the_harmonic_%": -7.8, "first_overtone_cm⁻¹": 3846, "fundamental_with_D_cm⁻¹": 1473, "ratio_of_H's_to_D's": 1.363, "change_in_S#2–H#1_in_Å_and_energy_in_eV": ["-0.320 1.772", "-0.160 0.310", "0.000 0.000", "0.160 0.156", "0.320 0.451", "0.480 0.749", "0.641 1.003"], "notes": ["Of the terms that are left out, the neighbours' giving way to its mean pull would by itself lower it by roughly 1%."]}, "by_method_cm⁻¹": {"r²SCAN": 2179, "HSE06": 2302, "PBEsol": 1925, "RPBE": 2042}, "methods'_range_as_%_of_their_mean": 17.9}, {"r²SCAN_wavenumber_cm⁻¹": 837, "degeneracy": 1, "lies": "76% above the host's phonon bands", "motion": "H#1 moves across its bond to S#2: a bend, or wag.", "shares_of_its_kinetic_energy": {"H#1": 0.98}, "moves_for_a_longest_of_1": {"H#1": "0.48 0.32 0.82"}, "direction_of_H#1's_move": "35° from the c axis", "isotopes_in_r²SCAN": [{"change": "D in place of H at H#1", "wavenumber_cm⁻¹": 599, "shift_cm⁻¹": -238.1, "ratio_of_H's_to_D's": 1.398}], "by_method_cm⁻¹": {"r²SCAN": 837, "HSE06": 866, "PBEsol": 779, "RPBE": 800}, "methods'_range_as_%_of_their_mean": 10.6}, {"r²SCAN_wavenumber_cm⁻¹": 718, "degeneracy": 1, "lies": "51% above the host's phonon bands", "motion": "H#1 moves across its bond to S#2: a bend, or wag.", "shares_of_its_kinetic_energy": {"H#1": 0.97, "S#2": 0.02}, "moves_for_a_longest_of_1": {"H#1": "-0.52 0.86 -0.03"}, "direction_of_H#1's_move": "88° from the c axis", "isotopes_in_r²SCAN": [{"change": "D in place of H at H#1", "wavenumber_cm⁻¹": 517, "shift_cm⁻¹": -200.5, "ratio_of_H's_to_D's": 1.388}, {"change": "³⁴S in place of ³²S at S#2", "wavenumber_cm⁻¹": 717, "shift_cm⁻¹": -0.5}], "by_method_cm⁻¹": {"r²SCAN": 718, "HSE06": 737, "PBEsol": 670, "RPBE": 686}, "methods'_range_as_%_of_their_mean": 9.6}], "light_atoms_in_r²SCAN": [{"atom": "H#1", "neighbours_Å": {"S#2": 1.393}, "principal_axes": [{"axis": "-0.70 -0.40 0.58", "force_constant_eV/Å²": 17.2, "own_wavenumber_cm⁻¹": 2152, "quartiles_cm⁻¹": [2180, 2180, 2180]}, {"axis": "0.49 0.33 0.81", "force_constant_eV/Å²": 2.55, "own_wavenumber_cm⁻¹": 829, "quartiles_cm⁻¹": [840, 840, 840]}, {"axis": "-0.52 0.86 -0.03", "force_constant_eV/Å²": 1.86, "own_wavenumber_cm⁻¹": 709, "quartiles_cm⁻¹": [720, 720, 720]}], "harmonic_zero_point_energy_saved_by_D_meV": 66}], "bonds_by_method_Å": {"H#1–S#2": {"r²SCAN": 1.393, "HSE06": 1.381, "PBEsol": 1.433, "RPBE": 1.411}}, "host_crystal": {"primitive_cell_Å": ["3.1690 0.0000 0.0000", "-1.5845 2.7444 0.0000", "0.0000 0.0000 12.3240"], "supercell_matrices": {"72 sites": [[2, 4, 0], [2, -2, 0], [-1, 0, -1]]}}, "run_times": ["r²SCAN relaxation, force constants and local modes, in VASP, in the small cell (73 atoms): 3,447 s on 16 vCPUs (AMD EPYC).", "HSE06 relaxation and displacements, in VASP, in the small cell, begun again by direct minimisation as density mixing had failed (73 atoms): 39,693 s on 32 vCPUs (AMD EPYC).", "PBEsol relaxation and displacements, in VASP, in the small cell (73 atoms): 801 s on 16 vCPUs (Intel Xeon).", "RPBE relaxation and displacements, in VASP, in the small cell (73 atoms): 758 s on 16 vCPUs (AMD EPYC).", "r²SCAN single point at another spin, in VASP, in the small cell (73 atoms): 264 s on 16 vCPUs (AMD EPYC)."]}